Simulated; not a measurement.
{"formula": "HgCd3Se4", "space_group": "P-43m", "property": "point defect", "of": {"defect": "Se vacancy"}, "method": {"name": "HSE06 supercell at one k-point, with the atoms held where r²SCAN+rVV10 left them after a search in PBEsol, and corrected for its size", "program": "VASP 6.6.1, with our DFT code for the band gap and the permittivities, and pydefect 0.10.1 for the correction", "known_error": "Seven anion vacancies' levels were 0.5 eV from measured ones on average."}, "notes": ["Charges from +2 to −2 were calculated, in a supercell of 48 atoms whose images lie 10.6 Å apart. There, at one mean-value k-point, away from Γ, VASP relaxed 14 defect structures with PBEsol, and then, with r²SCAN+rVV10, the best at each charge that the defect held. A relaxation stops, often at its first step in the second functional, once it is predicted to gain under 4 meV more in the first or 8 meV in the second, and that gain is counted. One that runs out of steps may have up to 50 meV left. The size correction (after Kumagai and Oba) uses a static permittivity of 13.1.", "Only the nearest neighbours are listed, so longer bonds may be left out.", "The remaining notes are on the crystal's structure and ground state.", "Without spin–orbit coupling, a narrow gap in r²SCAN+rVV10 of a compound of Sb, Te, Hg or Tl can be too wide as well as too narrow.", "With spin–orbit coupling a gap in r²SCAN+rVV10 is usually too narrow, so it needn't be nearer the real one than the gap without."], "structure": {"cell": {"a": 6.112}, "sites": [["Hg", "1a", 0, 0, 0], ["Cd", "3c", 0, 0.5, 0.5], ["Se", "4e", 0.2516, 0.2516, 0.2516]], "relaxed_in": "r²SCAN+rVV10", "starting_structure": "a calculated one from the Alexandria database"}, "values": {"host_band_gap_eV": 1.07, "stable_charges": [2, 0], "further_charges_may_be_stable": true, "transition_levels": [{"charges": "+2/0", "above_valence_band_eV": 1.0, "below_conduction_band_eV": 0.06}]}, "ground_state": {"method": "r²SCAN+rVV10", "program": "our DFT code", "energy_above_hull_meV_per_atom": 9, "magnetic_order": "none"}, "notes_on_the_results": {"notes": ["VASP then ran HSE06 on three of the defect's structures and on the perfect cell, with the atoms held. Those are the states that were stable in r²SCAN or might become so, and the hybrid hasn't tested any other charge. The valence-band top is the perfect cell's highest level, moved by r²SCAN's step from its k-point to the true top, and the gap of 1.1 eV is HSE06's by our DFT code. These values leave out spin–orbit coupling, which narrows the ground state's gap by 0.11 eV.", "As the Fermi level rises through the gap, the defect's charge goes from +2 to 0. (+2/0) lies 1.00 eV above the valence-band top and 0.06 eV below the conduction-band bottom. It takes more than one electron at once, but there the charge +1 lies 0.04 eV higher by a hydrogen-like estimate, so near that a negative U isn't shown. No negative state was found to be stable in the gap.", "Counting from the valence-band top, the study from r²SCAN+rVV10's energies, in the same gap, has (+2/0) at 0.69 eV.", "At a charge of +2, its 3 nearest Cd (at first 2.64 Å away) move about 0.65 Å outwards, and its nearest Hg (at first 2.66 Å away) moves about 0.65 Å outwards. At a charge of 0, one Hg atom nearby moves 1.7 Å towards the site, and then has 3 Cd at 3.06 to 3.43 Å and 3 Se at 3.21 to 3.28 Å."]}, "run_times": {"this_property": ["Our DFT code, r²SCAN single point, 2 runs (8 atoms): 7 s (54 k-points) and 10 s (256 k-points) on 4 vCPUs (AMD EPYC).", "Our DFT code, r²SCAN single point with band energies, 2 runs (8 atoms, 5×5×5 k-mesh): 6 s (bands at 2 k-points) and 14 s (bands at 36 k-points) on 4 vCPUs (AMD EPYC).", "Our DFT code, HSE06 single point (8 atoms, 5×5×5 k-mesh): 26 s on 16 vCPUs (AMD EPYC).", "Our DFT code, r²SCAN single point with band energies (8 atoms, 5×5×5 k-mesh, bands at 4 k-points): 6 s on 4 vCPUs (Intel Xeon 6975P-C).", "Our DFT code, r²SCAN DFPT Γ-point phonons, permittivity and Born charges with their ground state (8 atoms, 256 k-points, further k-points of its own for the field's response): 2.3 min on 4 vCPUs (AMD EPYC 9R45).", "pydefect, finite-size charge corrections, 18 runs: 2 to 4 s each on 4 vCPUs (Intel Xeon), summing to 52 s.", "Its runs, timed or not, include those on the perfect crystal, and the semilocal search for the defect's structures."]}}